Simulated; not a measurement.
{"formula": "MgTe", "space_group": "F-43m", "property": "infrared spectrum", "method": {"name": "r²SCAN+rVV10, from the harmonic vibrations at Γ and the Born charges, with the response to a field in r²SCAN", "program": "dft", "known_error": "In our tests of r²SCAN on 200 measured infrared and Raman lines of 41 crystals, half of the frequencies were within 1.6% and nine in ten within 7%, soft ones worst, but no intensity was compared with a measurement."}, "notes": ["By symmetry, the optical modes are T2, seen in both Raman and infrared spectra.", "The lines are at their harmonic, transverse frequencies. Stability away from Γ wasn't calculated. Intensities are areas, averaged over directions and for a mole of the formula as it's written. A relative one has the largest as 100. Only the main shares of the kinetic energy are given.", "The values leave out spin–orbit coupling.", "The remaining notes are on the crystal's structure and ground state.", "The gap in r²SCAN+rVV10 is typically 20 to 30% too narrow, by our tests.", "With spin–orbit coupling a gap in r²SCAN+rVV10 is usually too narrow, so it needn't be nearer the real one than the gap without."], "structure": {"cell": {"a": 6.441}, "sites": [["Mg", "4a", 0, 0, 0], ["Te", "4c", 0.25, 0.25, 0.25]], "relaxed_in": "r²SCAN+rVV10", "starting_structure": "a calculated one from the Open Quantum Materials Database"}, "values": {"infrared_active_lines": 1, "strongest_line_cm-1": 242, "its_intensity_km_per_mol": 520, "total_intensity_km_per_mol": 520, "highest_polar_longitudinal_frequency_cm-1": 292, "lines": [{"frequency_cm-1": 242, "symmetry": "T2", "relative_intensity": 100, "raman_active": true, "kinetic_energy": "Mg 84%, Te 16%"}]}, "measured": ["Measured on MgTe (phase not stated): zone-centre LO phonon 292 cm⁻¹ (300 K, Raman spectroscopy)."], "ground_state": {"method": "r²SCAN+rVV10", "program": "dft", "energy_above_hull_meV_per_atom": 0, "magnetic_order": "none"}, "notes_on_the_results": {"notes": ["The Born charges, as means over directions and each element's atoms, are 1.91 for Mg and −1.91 for Te. A flat surface's strongest phonon polariton, at which the permittivity is −1, lies at 284 cm⁻¹."]}, "run_times": {"this_property": ["r²SCAN+rVV10 finite-difference Γ-point phonons with their ground state (2 atoms, 5×5×5 k-mesh): 18 s on 4 vCPUs (AMD EPYC).", "r²SCAN DFPT permittivity and Born charges with their ground state (2 atoms, 5×5×5 k-mesh, 6×6×6 k-mesh for the field's response in a reduced basis): 33 s on 4 vCPUs (Intel Xeon).", "Together these used 3.4 vCPU-minutes."]}}